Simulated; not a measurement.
{"formula": "Ce15B8N25", "space_group": "R-3c", "property": "relaxed structure and ground state", "method": {"name": "r²SCAN+D4", "program": "dft", "in_general": "The crystal is relaxed with density functional theory in a plane-wave PAW code, using r²SCAN+D4, with spin. That is r²SCAN, a meta-GGA functional, with the D4 correction for dispersion forces. DFT starts from a learned potential's guess (PET-MAD or PET-OMat) where that lies near the starting structure, and from the starting structure too where the guess goes far. A few collinear magnetic orders are tried wherever a moment survives, and the relaxation keeps the starting symmetry unless such an order lowers it. All this is at 0 K, for perfectly ordered crystals, without zero-point energy, spin–orbit coupling or a Hubbard U. D4 adds an attraction between pairs of atoms, whose strength goes by their elements, their numbers of neighbours and their estimated charges, and a term for triples. For many elements the pairs' strength can change abruptly with the number of neighbours, which put steps of up to 40 meV per atom in the energies of their measured crystals as we scaled the cells. Such steps turned up with Be, Na, Mg, K, Ca, Cr, Mn, Fe, Co, Ni, Rb, Sr, Tc, Ru, Pd, In, Sn, Cs, Ba, Eu, Re, Os, Tl and Pb, though seldom with some of them. Smaller ones, of up to about 7 meV per atom, also turned up with some of the other elements, most often Mo and W."}, "notes": ["r²SCAN leaves the 4f electron of trivalent Ce at the Fermi level, which can make an insulator a metal. A partly filled 4f shell has several states in r²SCAN, and a calculation can end in one that is up to 0.1 eV per atom above the lowest."], "values": {"volume_Å3_per_atom": 12.61, "density_g_per_cm3": 6.97, "formation_energy_eV_per_atom": -1.664, "band_gap_eV": 0.0, "magnetic_order": "ferromagnetic", "net_spin_moment_μB_per_formula_unit": 9.0, "largest_atomic_spin_moment_μB": 0.6}, "structure": {"cell": {"a": 14.179, "c": 20.852}, "sites": [["Ce", "18e", 0.1501, 0, 0.25], ["Ce", "36f", 0.0015, 0.2613, 0.8377], ["Ce", "36f", 0.018, 0.1604, 0.0706], ["B", "12c", 0, 0, 0.1652], ["B", "36f", 0.0258, 0.464, 0.6266], ["N", "6b", 0, 0, 0], ["N", "36f", -0.0008, 0.2071, 0.9542], ["N", "36f", 0.008, 0.483, 0.422], ["N", "36f", 0.0192, 0.1099, 0.8329], ["N", "36f", 0.0487, 0.4554, 0.8214]], "relaxed_in": "r²SCAN+D4", "starting_structure": "a measured one from the Crystallography Open Database", "before_relaxation": {"space_group": "R-3c", "cell": {"a": 14.5, "c": 21.155}, "sites": [["Ce", "18e", 0.1494, 0, 0.25], ["Ce", "36f", 0.0018, 0.2597, 0.8373], ["Ce", "36f", 0.0161, 0.158, 0.0719], ["B", "12c", 0, 0, 0.165], ["B", "36f", 0.029, 0.469, 0.626], ["N", "6b", 0, 0, 0], ["N", "36f", 0.003, 0.207, 0.957], ["N", "36f", 0.0077, 0.4833, 0.4203], ["N", "36f", 0.0147, 0.1063, 0.8333], ["N", "36f", 0.044, 0.453, 0.821]]}}, "measured": ["The calculation began from the structure of COD 1511691 (Gaude et al., Journal of Solid State Chemistry, 1985, doi:10.1016/0022-4596(85)90311-1)."], "notes_on_the_results": {"notes": ["Relaxed Ce₁₅B₈N₂₅: space group R-3c, 96 atoms in the primitive cell, 12.61 Å³ per atom, 6.97 g/cm³", "Neighbours: Ce1 has 8 N at 2.39 to 2.73 Å, 4 B (2 at 2.75 and 2 at 2.77 Å) and 10 Ce at 3.62 to 3.75 Å. Ce2 has 8 N at 2.28 to 2.86 Å, 5 B (3 at 2.82 to 2.98 and 2 at 3.69 to 3.91 Å) and 9 Ce at 3.56 to 3.92 Å [2 more N at 4.02 to 4.09 Å]. Ce3 has 9 N at 2.33 to 2.99 Å, 5 B (3 at 2.89 to 2.94 and 2 at 3.75 to 3.89 Å) and 9 Ce at 3.56 to 3.92 Å. B1 and B2 have 3 N at 1.44 to 1.48 Å. N1 has 6 Ce at 2.61 Å. N2, N3 and N5 have 1 B at 1.45 to 1.48 Å and 5 Ce at 2.33 to 2.99 Å. N4 has 1 B at 1.44 Å and 5 Ce (2 at 2.28 to 2.39 and 3 at 2.71 to 2.83 Å).", "Formation energy: −1.664 eV per atom, from fcc Ce (space group Fm-3m), α-rhombohedral B (space group R-3m) and N₂ molecules.", "Magnetism: undecided, since a doubled cell would be over our limit of 160 atoms, and so no order that alternates from cell to cell was tried. The results here are for the lowest order that was found without doubling the cell, which is ferromagnetic, with a net moment of 9.00 μB per formula unit (μ₀M = 0.173 T). There too, the lowest states are too close to rank with confidence. The pairs that N bridges at over 140° are Ce–N–Ce at 5.10 to 5.43 Å (154 to 180°). The moments within atomic spheres, whose radii are about 0.4 of each atom's shortest bond and so grow with it, are Ce1 0.54, Ce2 0.48, Ce3 0.60, N1 −0.08 μB.", "This is the lowest state found from 76 collinear starts (three more did not converge). On the structure relaxed from parallel spins, rougher runs with fewer k-points give the states these energies in meV per Ce, by the share of pairs that are opposed: parallel, 0; half of Ce2–Ce3 at 3.56 Å, half at 5.10 Å, half of Ce1–Ce3 at 5.16 Å and half at 5.19 Å, +2.1; 1/6 of Ce2–Ce3 at 3.56 Å, 1/6 at 5.10 Å, 1/6 of Ce1–Ce3 at 5.16 Å and 1/6 at 5.19 Å, +2.1. The list leaves out further states, from +2.5 up.", "Band gap (r²SCAN+D4): none, or under 0.05 eV, as the valence and conduction bands touch or nearly do. The density of states at the Fermi level, averaged over about 0.1 eV, is 0.87 per eV per atom. Its spin polarisation is 99%, in favour of the majority spin. It is a half-metal: the minority spin has a gap of 1.22 eV, with the Fermi level 1.16 eV above the gap's lower edge."]}, "run_times": {"this_calculation": ["The learned potential PET-MAD, first guess at the structure, which DFT may not use (96 atoms): 20 s on 4 vCPUs (AMD EPYC).", "r²SCAN+D4 single point, 20 runs (96 atoms): from 94 s (32 k-points, light settings) to 63 min (32 k-points, spin-polarised, light settings) on 16 vCPUs, summing to 6.5 h.", "r²SCAN+D4 single point, 60 runs (96 atoms, spin-polarised): from 17 min (32 k-points, light settings) to 5.6 h (108 k-points) on 32 vCPUs, summing to 86 h.", "r²SCAN+D4 relaxation, 2 runs (96 atoms, 50 k-points, 8 steps): 12 min and 2.5 h (spin-polarised) on 16 vCPUs.", "r²SCAN+D4 single point, with its SCF unconverged, 67 runs (96 atoms, 32 k-points, spin-polarised, light settings): 17 to 82 min each on 16 vCPUs, summing to 45 h.", "r²SCAN+D4 single point, with its SCF unconverged, 3 runs (96 atoms, 108 k-points, spin-polarised): 2.2 to 5.1 h each on 32 vCPUs, summing to 10 h.", "r²SCAN+D4 single point, out of memory, 13 runs (96 atoms, spin-polarised): from 2 s (32 k-points, light settings) to 9 s (108 k-points) on 32 vCPUs, summing to 47 s.", "r²SCAN+D4 relaxation, with its SCF unconverged, 4 runs (96 atoms, 50 k-points, spin-polarised): 2.1 to 2.8 h each on 16 vCPUs, summing to 10 h.", "r²SCAN+D4 relaxation, out of memory, 2 runs (96 atoms, 50 k-points, spin-polarised): 5 to 6 s each on 32 vCPUs.", "r²SCAN+D4 single point with band energies, 2 runs (96 atoms, 108 k-points, spin-polarised): 34 min (bands at 32 k-points) and 43 min (bands at 11 k-points) on 16 vCPUs (Intel Xeon).", "Together these used 4114 vCPU-hours."]}}